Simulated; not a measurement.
{"material": "amorphous Si₅₂Al₃₀B₁₀Ba₈ oxide", "nominal_atomic_percent": {"Al": 11.03, "B": 3.68, "Ba": 2.94, "O": 63.24, "Si": 19.12}, "how_its_cells_were_made": "The learned potential PET-MAD-S 1.6 cooled 6 melts of about 100 atoms (starting temperature 4200 to 4500 K) at 120 K/ps, with its pressure corrected to DFT's, to 45% of their starting temperature, and then to 300 K in a few ps. VASP, in r²SCAN+rVV10 without spin, then relaxed each glass's atoms and volume at 0 K. Springs kept the hot anions from pairing. So fast a quench leaves more disorder than a real glass has, and the composition may really crystallise or unmix.", "cell": "Number 3 of 6. One cell's values scatter about the glass's.", "atoms_in_the_cell": {"Al": 12, "B": 4, "Ba": 3, "O": 65, "Si": 19}, "structure": {"method": "A learned potential's quench, last relaxed in r²SCAN+rVV10 by our DFT code.", "cubic_cell_side_angstrom": 11.505, "positions_angstrom": {"Al": [[2.23, 7.87, 2.25], [11.21, 6.48, 1.48], [8.59, 2.03, 2.38], [0.13, 1.13, 2.34], [6.41, 0.83, 7.46], [11.18, 3.36, 4.7], [5.45, 7.36, 6.63], [6.63, 3.96, 1.29], [1.26, 3.58, 2.23], [9.21, 10.68, 2.64], [5.45, 2.73, 9.98], [0.03, 2.78, 10.9]], "B": [[10.89, 0.33, 9.29], [7.24, 6.56, 4.31], [6.7, 1.32, 0.43], [7.86, 2.77, 8.97]], "Ba": [[8.46, 10.03, 10.42], [4.58, 10.17, 3.7], [11.42, 8.52, 8.05]], "O": [[8.94, 9.28, 7.79], [10.37, 4.12, 10.91], [1.32, 3.48, 9.94], [6.54, 5.55, 0.74], [0.67, 5.16, 2.04], [6.4, 2.65, 0.05], [1.73, 8.05, 6.42], [9.9, 4.05, 3.77], [2.9, 8.54, 10.6], [0.45, 8.15, 1.98], [9.63, 6.21, 2.15], [7.44, 10.29, 3.01], [7.79, 1.07, 1.15], [4.44, 1.82, 4.24], [6.74, 1.92, 8.93], [0.93, 9.88, 0.08], [8.08, 3.88, 5.71], [7.68, 1.31, 6.42], [10.05, 2.31, 5.85], [10.84, 1.35, 10.21], [2.65, 8.01, 3.87], [9.55, 9.73, 4.12], [3.03, 3.2, 5.91], [4.05, 1.95, 10.59], [4.64, 6.26, 7.66], [8.33, 3.74, 1.85], [2.94, 3.35, 2.53], [0.54, 2.39, 3.53], [4.12, 1.13, 1.74], [3.66, 6.06, 10.16], [5.52, 3.74, 5.94], [10.94, 6.74, 11.28], [0.62, 10.95, 2.41], [5.85, 0.32, 0.02], [7.73, 7.88, 11.37], [3.29, 11.1, 11.19], [6.32, 6.18, 9.79], [7.26, 9.88, 5.66], [4.96, 4.06, 9.06], [0.02, 5.64, 9.01], [7.49, 7.84, 4.07], [4.88, 1.33, 6.78], [0.78, 4.45, 5.38], [9.99, 9.89, 1.28], [9.05, 6.06, 9.52], [7.63, 5.49, 3.59], [5.57, 3.32, 2.46], [2.09, 4.82, 7.68], [8.99, 2.6, 8.3], [7.97, 1.9, 3.95], [3.01, 5.88, 5.41], [6.47, 6.19, 5.47], [7.24, 5.24, 7.62], [3.01, 9.37, 1.63], [10.87, 0.74, 7.9], [7.64, 3.88, 9.75], [4.35, 8.19, 5.62], [9.9, 0.86, 2.51], [11.43, 3.37, 7.73], [6.74, 10.76, 8.07], [6.59, 8.2, 7.54], [2.78, 6.73, 1.08], [10.82, 10.55, 9.55], [0.56, 2.33, 1.06], [5.1, 7.65, 0.15]], "Si": [[7.66, 5.4, 9.15], [4.46, 2.5, 5.75], [4.24, 2.48, 2.73], [6.52, 6.93, 11.43], [10.47, 5.6, 10.28], [7.47, 9.52, 7.29], [7.98, 9.41, 4.29], [6.78, 4.68, 6.18], [8.36, 2.31, 5.42], [0.08, 9.73, 1.46], [2.23, 4.62, 6.06], [4.75, 5.62, 9.09], [4.25, 0.78, 0.13], [2.82, 7.53, 5.42], [3.57, 7.21, 11.29], [2.54, 9.75, 0.12], [10.37, 2.21, 7.53], [8.99, 4.96, 2.83], [0.91, 4.31, 8.64]]}}, "density": {"method": "The volume that VASP's r²SCAN+rVV10 gave after the learned potential's quench.", "known_error": "It was 4% from the measured density (root mean square) in 45 oxide glasses and dense films.", "g_per_cm3": 2.57}, "thermal_conductivity": {"method": "Calculated by the harmonic theory of Allen and Feldman, in r²SCAN+rVV10 without spin, by our plane-wave PAW DFT code. That relaxed the cell's atoms again at its volume, to 0.003 eV/Å, and found its force constants by perturbation theory, at 500 eV and Γ. They were interpolated to 4×4×4 wavevectors, with the long-ranged forces of the Born charges. A mode's diffusivity sums its couplings to the others by the heat flux, and we gave that sum's delta function a Gaussian's standard deviation of 1.4 meV, which is four spacings of the lower half of the modes. The modes have Bose–Einstein statistics, and the structure is frozen at every temperature. Anharmonicity, the long free paths of sound waves, any electrons' heat and a film's interfaces are left out.", "known_error": "It usually reads low, and it failed its check on films. For about 55 bulk oxide glasses at room temperature, it gave a median 0.8 of the measured value, and 0.65 to 1.1 for eight in ten. About a quarter of those were measured as diffusivities, which we multiplied by our own heat capacities. For 19 oxide and nitride films the median was 0.8 too, but that range was 0.5 to 1.6, and it predicted the changes between one laboratory's films no better than assuming none. In–Zn and In–Ga–Zn oxides read 0.45 to 0.75, and no oxide of Hf or Zr could be checked. Other temperatures are nearly unchecked, and the cold values can be much lower still, as Si₃N₄'s was at 100 K.", "at_300_k_w_per_m_k": 0.702, "along_x_y_and_z_at_300_k_w_per_m_k": [0.717, 0.654, 0.736], "by_temperature_w_per_m_k": {"100 K": 0.354, "150 K": 0.488, "200 K": 0.583, "250 K": 0.651, "300 K": 0.702, "400 K": 0.772, "500 K": 0.815, "600 K": 0.843}}, "dielectric_response": {"method": "Perturbation theory in r²SCAN+rVV10 by our DFT code, on a shifted 2×2×2 mesh, with the ions' part from the harmonic modes at Γ. One soft mode can dominate that part in a cell.", "known_error": "These weren't themselves checked against measurements. In 356 oxide cells both constants were a median 2% above those of a method in VASP, whose static constant erred by about 25% against measured oxides. That one was 1.6 to 1.8 times too high for five of nine films with much La or Zr, and only 0.4 to 0.6 of the four highest measured constants, those of Nb₂O₅, SrTa₂O₆, LaLuO₃ and a bismuth borate.", "electronic_dielectric_constant": 2.3, "static_dielectric_constant": 5.62, "mean_born_charges_e": {"Al": 2.63, "B": 2.11, "Ba": 2.59, "O": -1.65, "Si": 3.11}}, "run_times": ["r²SCAN+rVV10 relaxation, perturbation theory with a field and Allen–Feldman sums in our DFT code (103 atoms): 479 s on 16 vCPUs (AMD EPYC)."]}